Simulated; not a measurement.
{"title": "Ligand's decomposition on a metal, on bare Mo(110): first NH₂ is adsorbed alone; and in this step it breaks at its N–H bond", "sort": "ligand's decomposition on a metal", "process": "Steps of this sort occur in chemical vapour and atomic layer deposition. These molecules and this surface are one of many combinations that were calculated for comparison, and need not be a working process.", "equation": "NH₂* → NH* + H*", "notation": "A star marks what is bound to the surface.", "surface": "bare Mo(110), carrying the product of NH₃ → NH₂* + H", "molecules": ["NH₃, ammonia"], "series": [{"series": "on several surfaces: first NH₂ is adsorbed alone; and in this step it breaks at its N–H bond", "what_changes": "the surface", "here": "bare Mo(110)"}], "method": {"slab": "The slab was cut from the bulk crystal, with 4 atomic layers. The lowest 2 are held at the bulk's places. The cell has r²SCAN+rVV10's own lattice constants. For this record DFT relaxed all but the 32 held atoms of the slab's 67 (Mo₆₄NH₂), in a periodic cell of 10.89 by 10.89 Å at 109° (1.12 nm²) that is 22.5 Å high.", "dft": "Plane-wave PAW DFT in our DFT code, with a cutoff of 510 eV (around which the plane waves fade out), a 3×3 mesh of k-points centred on Γ, Gaussian smearing of 0.2 eV and a dipole correction. Structures were converged on r²SCAN+rVV10's own forces, to 0.03 eV/Å unless a doubt says otherwise, by our optimiser, in which a learned potential only chooses the next point. Each energy is then a single point with a search for lower electronic states, magnetic ones included. The values in rev-vdW-DF2 and RPBE are such single points on r²SCAN+rVV10's structures, and not those methods' own minima or saddles. RPBE has no dispersion term, so can put a state that dispersion binds, as it does a large adsorbed molecule, far too high.", "search": "Paths were searched with the potential PET-MAD (PET-MAD-S 1.6, learned from r²SCAN without spin), with D3(BJ) added. From 6 choices of reacting atoms it relaxed 203 poses with the bonds half made, tried to climb from 15 of them to saddles, and drove the bonds from 20 other starts, and found 35 paths, repeats included. The choices were of these sorts: with the ligand's H brought to a Mo atom bonded to ten Mo and one N; with the ligand's H brought to a Mo atom bonded to ten Mo. A second learned potential made 137 further searches for saddles. 5 of the lowest paths were then tried in DFT. The record gives one that runs downhill from the gas if there is one, and otherwise the lowest, preferring those without side reactions. Each saddle has a negative curvature in DFT, and was followed down on both sides. A lower path, or another reaction altogether, may exist.", "zero_point_terms": "They are harmonic, from the vibrations of 5 atoms at and around the reacting bonds, with all the others held. Each is for r²SCAN+rVV10's own states, and needn't suit a method whose value is between others.", "warnings": "The optimiser's points go through the program's interface for dynamics, which can warn of a trajectory's energy whenever the search jumps to an unrelated structure. A real change of electronic state at a given structure shows against its single point, and is then listed as a doubt."}, "known_errors": ["This sort of step hasn't been checked against measurements. Where 17 of our saddles' energies from the gas were set against experiments, mostly for small molecules on silicon and metals, r²SCAN+rVV10 was off by 0.38 eV on average (70% of their mean size), and too low in 16. On the same structures the error was 0.30 eV (55%) in rev-vdW-DF2, 0.28 eV (51%) in RPBE.", "In 97 random steps of this kind, searched with one potential, a second search with twice the tries found a path more than 0.1 eV lower, or one with no barrier, in 16, where barriers averaged 0.9 eV. Three slower ones hadn't ended, and neither search can find a mechanism that wasn't among its routes.", "On our structures, mostly of non-metals, VASP's single points repeated 133 of r²SCAN+rVV10's barriers to 0.008 eV on average (1% of their mean size), and 159 reaction energies to 0.012 eV (1%). A finer k-mesh moved such values by under 0.01 eV on average (under 1%), and by 0.17 eV at most.", "Energies are electronic ones, extrapolated to no smearing, with no zero-point, thermal or entropy terms and no spin–orbit coupling. They hold for this slab and coverage, and the slab's size wasn't varied for this case."], "reacting_bonds": {"site_and_mechanism": "with the ligand's H brought to a Mo atom bonded to ten Mo and one N", "bonds_to_break": ["N65–H67"], "pairs_that_the_search_drew_together": ["H67–Mo52"], "bonds_free_to_break_or_stay": ["N65–Mo52", "N65–Mo64"]}, "outcome": "One saddle was found on the path.", "values": [{"quantity": "barrier", "definition": "The energy of the saddle less that of the surface before the step.", "eV": {"r²SCAN+rVV10": 0.51, "rev-vdW-DF2": 0.52, "RPBE": 0.63}, "agreement": "The slab's 2 methods with dispersion span 0.01 eV, or 2% of r²SCAN+rVV10's value.", "zero_point_term_to_add_eV": {"r²SCAN+rVV10": -0.2}}, {"quantity": "reverse barrier", "definition": "The energy of the saddle less that of the path's end.", "eV": {"r²SCAN+rVV10": 1.47, "rev-vdW-DF2": 1.39, "RPBE": 1.37}, "agreement": "The slab's 2 methods with dispersion span 0.08 eV, or 5% of r²SCAN+rVV10's value.", "zero_point_term_to_add_eV": {"r²SCAN+rVV10": -0.05}}, {"quantity": "reaction energy", "definition": "The energy of the path's end less that of the surface before the step. It's negative where the step releases energy. The product is the minimum in which this path ends, and may not be the lowest.", "eV": {"r²SCAN+rVV10": -0.96, "rev-vdW-DF2": -0.87, "RPBE": -0.74}, "agreement": "The slab's 2 methods with dispersion agree on the sign, and span 0.09 eV, or 9% of r²SCAN+rVV10's value. RPBE, without dispersion, has the same sign as r²SCAN+rVV10.", "zero_point_term_to_add_eV": {"r²SCAN+rVV10": -0.15}}, {"quantity": "reaction energy to the lowest product found", "definition": "The same equation's energy, to the lowest product of a separate search over sites and conformers, which a learned potential proposed and DFT relaxed. No path to that product was calculated. This case's series take this value. Its route or site, before it relaxed: with the ligand's H brought to a Mo atom bonded to ten Mo and one N. In it N65 is bonded to H66, Mo64, Mo49 and Mo61; H67 is bonded to Mo52, Mo51 and Mo56.", "eV": {"r²SCAN+rVV10": -1.05, "rev-vdW-DF2": -0.93, "RPBE": -0.81}, "agreement": "The slab's 2 methods with dispersion agree on the sign, and span 0.12 eV, or 11% of r²SCAN+rVV10's value. RPBE, without dispersion, has the same sign as r²SCAN+rVV10."}], "rate_constants": {"about": "log₁₀ of rates in s⁻¹ over one saddle at one site, by harmonic transition-state theory. Each takes its method's energies, and r²SCAN+rVV10's quantum vibrations of the atoms that the zero-point terms cover, with those under 50 cm⁻¹ raised to that. The spread is that of the methods with dispersion. It isn't the whole error, since tunnelling, other paths, anharmonic motion and the other atoms' entropy are left out. None is given where a barrier is too low for the theory, or from a molecule that the method binds by under 3kT. They haven't been checked against measurements, and aren't rates of growth or etching.", "tables": [{"of": "From the surface before the step over the saddle.", "rates": [{"celsius": 100, "log10_per_second": {"r²SCAN+rVV10": 8.3, "rev-vdW-DF2": 8.2, "RPBE": 6.7}, "spread_in_decades": 0.1}, {"celsius": 200, "log10_per_second": {"r²SCAN+rVV10": 9.3, "rev-vdW-DF2": 9.2, "RPBE": 8.0}, "spread_in_decades": 0.1}, {"celsius": 300, "log10_per_second": {"r²SCAN+rVV10": 9.9, "rev-vdW-DF2": 9.8, "RPBE": 8.9}, "spread_in_decades": 0.1}, {"celsius": 400, "log10_per_second": {"r²SCAN+rVV10": 10.4, "rev-vdW-DF2": 10.3, "RPBE": 9.5}, "spread_in_decades": 0.1}]}, {"of": "Backwards from the path's end over the saddle.", "rates": [{"celsius": 100, "log10_per_second": {"r²SCAN+rVV10": -6.3, "rev-vdW-DF2": -5.2, "RPBE": -4.9}, "spread_in_decades": 1.1}, {"celsius": 200, "log10_per_second": {"r²SCAN+rVV10": -2.1, "rev-vdW-DF2": -1.3, "RPBE": -1.0}, "spread_in_decades": 0.8}, {"celsius": 300, "log10_per_second": {"r²SCAN+rVV10": 0.6, "rev-vdW-DF2": 1.3, "RPBE": 1.5}, "spread_in_decades": 0.7}, {"celsius": 400, "log10_per_second": {"r²SCAN+rVV10": 2.5, "rev-vdW-DF2": 3.1, "RPBE": 3.3}, "spread_in_decades": 0.6}]}]}, "states": {"about": "All of these are r²SCAN+rVV10's, unless a key names another method. An atom's number is its place in the cell, and a bonded neighbour is any atom within about 1.3 times the sum of the covalent radii, which at a saddle can be a mere contact. Energies count from the surface before the step, with any arriving gas far away. An imaginary wavenumber is from DFT's curvature along a direction that the optimiser's model gave, so its size is a lower limit. Stiff vibrations are the harmonic ones above 1300 cm⁻¹, of the atoms around the reacting bonds alone. A d band's centre is taken from 10 eV below the Fermi level to 5 eV above. The dipole is the whole cell's, and is positive where its positive end is on top.", "in_order": [{"state": "the surface before the step", "is": "a minimum", "energy_eV": 0.0, "lengths_Å": {"N65–H67": 1.02, "H67–Mo52": 2.75, "N65–Mo52": 2.17, "N65–Mo64": 2.17}, "stiff_vibrations_per_cm": [1547, 3430, 3509], "bonded_neighbours_Å": {"Mo52": "N65 2.17, 10 Mo at 2.70 to 3.18", "Mo64": "N65 2.17, 10 Mo at 2.69 to 3.18", "N65": "H67 1.02, H66 1.02, Mo52 2.17, Mo64 2.17", "H67": "N65 1.02"}, "bader_charges_e": {"Mo52": 0.27, "Mo64": 0.27, "N65": -1.28, "H67": 0.37}, "work_function_eV": 4.41, "d_band_centres_from_the_fermi_level_eV": {"Mo52": -0.35, "Mo64": -0.35}, "dipole_e_Å": 0.28}, {"state": "the path's start", "is": "a minimum", "energy_eV": 0.0, "lengths_Å": {"N65–H67": 1.02, "H67–Mo52": 2.75, "N65–Mo52": 2.17, "N65–Mo64": 2.17}}, {"state": "the saddle", "is": "a saddle", "energy_eV": 0.51, "lengths_Å": {"N65–H67": 1.27, "H67–Mo52": 2.06, "N65–Mo52": 2.22, "N65–Mo64": 2.08}, "imaginary_wavenumber_per_cm": 1082, "stiff_vibrations_per_cm": [3494], "bonded_neighbours_Å": {"Mo52": "H67 2.06, N65 2.22, 10 Mo at 2.68 to 3.18", "Mo64": "N65 2.08, 10 Mo at 2.66 to 3.15", "N65": "H66 1.02, H67 1.27, Mo64 2.08, Mo63 2.22, Mo52 2.22", "H67": "N65 1.27, Mo52 2.06, Mo63 2.06"}, "bader_charges_e": {"Mo52": 0.21, "Mo64": 0.29, "N65": -1.31, "H67": 0.04}, "work_function_eV": 4.47, "dipole_e_Å": 0.24, "other_bonds_since_the_reactants": "Mo63–N65 and Mo63–H67 formed"}, {"state": "the path's end", "is": "a minimum", "energy_eV": -0.96, "lengths_Å": {"N65–H67": 2.79, "H67–Mo52": 1.93, "N65–Mo52": 2.1, "N65–Mo64": 2.06}, "stiff_vibrations_per_cm": [3478], "bonded_neighbours_Å": {"Mo52": "H67 1.93, N65 2.10, 10 Mo at 2.70 to 3.15", "Mo64": "N65 2.06, 10 Mo at 2.65 to 3.16", "N65": "H66 1.02, Mo64 2.06, Mo63 2.08, Mo52 2.10", "H67": "Mo52 1.93, Mo56 1.98, Mo51 2.10"}, "bader_charges_e": {"Mo52": 0.45, "Mo64": 0.31, "N65": -1.37, "H67": -0.49}, "work_function_eV": 4.51, "dipole_e_Å": 0.21, "other_bonds_since_the_reactants": "Mo51–H67, Mo56–H67 and Mo63–N65 formed"}]}, "structures": {"about": "Positions in Å of the reacting groups and the atoms that hold them, with the vacuum along +z. The slab is periodic in its plane, so two bonded atoms may be printed a cell apart. The minima and saddles are r²SCAN+rVV10's.", "the path's start": "Mo51 5.44 -0.01 12.58; Mo52 4.54 2.53 12.68; Mo56 7.24 2.57 12.59; Mo63 2.71 -0.05 12.55; Mo64 1.82 2.61 12.68; N65 3.18 2.57 14.37; H66 3.12 3.39 14.97; H67 3.23 1.75 14.97", "the saddle": "Mo51 5.53 -0.06 12.59; Mo52 4.56 2.57 12.65; Mo56 7.24 2.55 12.59; Mo63 2.72 -0.02 12.65; Mo64 1.76 2.61 12.63; N65 3.03 1.71 14.01; H66 2.95 1.76 15.02; H67 4.06 0.98 13.85", "the path's end": "Mo51 5.56 -0.08 12.60; Mo52 4.53 2.57 12.67; Mo56 7.25 2.55 12.61; Mo63 2.73 -0.01 12.65; Mo64 1.75 2.61 12.64; N65 3.09 1.63 13.88; H66 3.17 1.58 14.89; H67 5.87 1.67 13.72"}, "run_times": ["search for the lowest product with the learned potential PET-MAD and D3(BJ), 2 runs (67 to 68 atoms): 110 to 222 s each on 16 vCPUs (AMD EPYC, Intel Xeon).", "first guesses at the step's saddles with the learned potential PET-MAD and D3(BJ), 2 runs (67 to 68 atoms): 141 to 155 s each on 16 vCPUs (Intel Xeon).", "relaxations with a learned potential, and not DFT, 2 runs (67 atoms): 15 to 17 s each on one shared H100.", "checks of the proposed structures with the learned potential PET-MAD and D3(BJ), 3 runs (67 to 68 atoms): 20 to 62 s each on 8 vCPUs (AMD EPYC, Intel Xeon).", "r²SCAN+rVV10 relaxation in our DFT code, with the learned potential PET-MAD choosing the steps, 9 runs (64 to 67 atoms): 86 to 326 s each on 16 vCPUs (AMD EPYC, Intel Xeon).", "r²SCAN+rVV10 single point in our DFT code, with a search for lower electronic states, 12 runs (64 to 67 atoms): 420 to 1,392 s each on 16 vCPUs (AMD EPYC, Intel Xeon, Intel Xeon 6975P-C).", "r²SCAN+rVV10 relaxation of a molecule in our DFT code, with the learned potential PET-MAD choosing the steps (4 atoms): 14 s on 8 vCPUs (AMD EPYC).", "r²SCAN+rVV10 single point of a molecule in our DFT code, with a search for lower electronic states (4 atoms): 14 s on 8 vCPUs (AMD EPYC).", "search for the step's paths with the learned potential PET-MAD and D3(BJ) (67 atoms): 661 s on 16 vCPUs (Intel Xeon).", "searches for saddles and their ends with a learned potential, and not DFT, 3 runs (67 atoms): 5 to 79 s each on one shared H100.", "turning groups about their bonds, with no energies: 1 s on 4 vCPUs (AMD EPYC).", "r²SCAN+rVV10 search for saddles and their ends in our DFT code, with the learned potential PET-MAD choosing the steps (67 atoms): 1,727 s on 16 vCPUs (AMD EPYC).", "rev-vdW-DF2 single point in our DFT code, with a search for lower electronic states, 2 runs (67 atoms): 334 to 625 s each on 16 vCPUs (AMD EPYC, Intel Xeon).", "RPBE single point in our DFT code, with a search for lower electronic states, 2 runs (67 atoms): 222 to 347 s each on 16 vCPUs (AMD EPYC).", "rev-vdW-DF2 single points on 2 structures in our DFT code, with a search for lower electronic states (67 atoms): 1,743 s on 16 vCPUs (Intel Xeon).", "RPBE single points on 2 structures in our DFT code, with a search for lower electronic states (67 atoms): 1,420 s on 16 vCPUs (Intel Xeon).", "r²SCAN+rVV10 force constants by finite differences in our DFT code, 3 runs (67 atoms): 1,489 to 1,802 s each on 16 vCPUs (AMD EPYC 9755, Intel Xeon)."]}